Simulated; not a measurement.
{"formula": "Sc2As", "space_group": "P4/nmm", "property": "relaxed structure and formation energy", "method": {"name": "r²SCAN", "program": "dft", "known_error": "On compounds other than oxides and halides in our tests, it missed measured formation enthalpies by 0.06 eV per atom and volumes by 1.6% on average. Its competing phases and elements may have used any of our builds. Put on one zero, their energies agreed within 0.13 meV per atom in nine of ten, but about one magnetic run in fifty ended in another state."}, "notes": ["A learned potential took the relaxation's first steps, and DFT finished it. No distortion of lower symmetry was looked for, except any that an order of spins or orbitals brings, so the crystal may be unstable against one.", "The hull is built from a list of measured and predicted phases of these elements, in the same method. Most of those were relaxed by a learned potential and then loosely by DFT, which in a few left the potential's cell as it was.", "In our tests the cohesive energies of 22 transition metals missed by 0.4 eV per atom on average, and a compound carries its elements' errors in proportion.", "The states at the Fermi level are averaged over about 0.1 eV.", "A label such as Sc1 counts that element's sites, in the structure's order.", "Our list of phases has no other structure of this formula, so none was compared."], "caution": "Some of these results are doubtful; see the notes after them.", "values": {"formation_energy_eV_per_atom": -1.105, "energy_above_hull_meV_per_atom": 2, "cohesive_energy_eV_per_atom": 4.75, "band_gap_eV": 0.0, "states_at_fermi_level_per_eV_per_atom": 0.59, "unenhanced_sommerfeld_coefficient_mJ_per_K2_per_mol_of_atoms": 1.39, "density_g_per_cm3": 4.59, "volume_Å3_per_atom": 19.88, "magnetic_order": "ferromagnetic", "kind_of_order_is_decided_in_this_method": false, "net_moment_μB_per_formula_unit": 0.33, "dimensions_of_bonding": 3, "is_polar": false, "nearest_neighbours_Å": {"Sc–As": 2.75, "Sc–Sc": 2.82}, "neighbours": {"Sc1": "8 Sc (4 at 2.82 and 4 at 3.32 Å) and 4 As at 2.88 Å", "Sc2": "5 As (1 at 2.75 and 4 at 2.88 Å) and 8 Sc (4 at 3.32 and 4 at 3.57 Å)", "As": "9 Sc (1 at 2.75 and 8 at 2.88 Å)"}, "lowest_mixture_of_other_formulas": [{"formula": "Sc7As3", "space_group": "I4/mcm", "share_of_atoms": 0.556, "formation_energy_eV_per_atom": -0.996, "structure_is_from": "the Materials Project"}, {"formula": "Sc5As3", "space_group": "Pnma", "share_of_atoms": 0.444, "formation_energy_eV_per_atom": -1.244, "structure_is_from": "the Materials Project"}], "energy_above_that_mixture_meV_per_atom": 2}, "structure": {"origin_choice": 2, "cell": {"a": 3.991, "c": 7.487}, "sites": [["Sc", "2a", 0.75, 0.25, 0], ["Sc", "2c", 0.25, 0.25, 0.3542], ["As", "2c", 0.25, 0.25, 0.7221]], "relaxed_in": "r²SCAN", "before_relaxation": {"source": "a calculated one from the Open Quantum Materials Database", "space_group": "P4/nmm", "origin_choice": 2, "cell": {"a": 3.97, "c": 7.48}, "sites": [["Sc", "2a", 0.75, 0.25, 0], ["Sc", "2c", 0.25, 0.25, 0.3544], ["As", "2c", 0.25, 0.25, 0.723]]}}, "notes_on_the_results": {"notes": ["Through its 4 As, Sc1 shares edges with 8 Sc, and corners with 16 Sc (Sc–As–Sc 88 to 136°). Through its 5 As, Sc2 shares edges with 12 Sc, and corners with 16 Sc (Sc–As–Sc 129 to 157°).", "The formation energy is relative to hcp Sc (ferromagnetic in r²SCAN, unlike the real metal; the moments lower that metal by about 40 meV per Sc atom) and black As (not its usual form).", "The relaxed crystal is itself among the listed phases, one built by analogy with a form of Sc₂Sb.", "The magnetic order is undecided, since the lowest states are too close to rank with confidence. DFT often gives a metal weak moments that the real one lacks, so this one's may not be real."]}, "run_times": {"relaxation_and_ground_state": ["The learned potential PET-MAD, first guess at the structure, which DFT may not use (6 atoms): 14 s on 4 vCPUs (AMD EPYC).", "r²SCAN single point, 14 runs: from 6 s (6 atoms, 294 k-points, light settings) to 44 s (12 atoms, 196 k-points, spin-polarised, light settings) on 4 vCPUs (AMD EPYC), summing to 4.4 min.", "r²SCAN single point, 4 runs (spin-polarised): from 13 s (12 atoms, 150 k-points, light settings) to 24 s (24 atoms, 100 k-points, light settings) on 16 vCPUs (AMD EPYC), summing to 66 s.", "r²SCAN relaxation (6 atoms, 300 k-points, spin-polarised, 5 steps): 14 s on 16 vCPUs (AMD EPYC).", "r²SCAN single point with band energies (6 atoms, 784 k-points, bands at 175 k-points, spin-polarised): 12 s on 16 vCPUs (Intel Xeon).", "Together these used 43 vCPU-minutes."]}}